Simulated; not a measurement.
{"formula": "SrYCu2", "space_group": "Amm2", "property": "optical response and colour of a metal", "method": {"name": "r²SCAN", "program": "dft", "known_error": "In our tests on 21 metals, its reflectance near 633 nm missed the measured one by 4 percentage points in the median, but by 19 to 28 in copper, TiN and AuAl₂, and in an earlier test by 38 in VN."}, "notes": ["The spectrum is that of independent particles, without local fields or spin–orbit coupling. The free electrons' damping isn't calculated, but taken as 0.1 eV. The transitions between bands are smeared by 0.1 eV, and their lifetimes, which would smooth peaks and dips, are left out.", "A reflectance is a flat surface's at normal incidence, and the colour is that of its mirror reflection in daylight. They and ε are means over polarisations. The film is free-standing and has that mean ε, and the sunlight is AM1.5G. The sphere is far smaller than the wavelength, and a value for a range is a mean over photon energy. The dip is the lowest clear local minimum from 390 to 750 nm, and its place is only rough.", "r²SCAN puts the filled d bands of Cu too high, so any transitions from them begin too low, in a true metal by some tenths of an eV.", "The lowest plasmon is taken as the first energy at which ε₁ rises through zero with an ε₂ under 2, or under 5 if that zero is sharp. The strongest peak of energy loss can lie far higher."], "values": {"unscreened_plasma_energy_of_free_electrons_eV": 3.43, "least_unscreened_plasma_energy_over_polarisations_eV": 3.15, "polarisation_of_plasmon_and_onset": "along a", "lowest_plasmon_eV": 6.1, "interband_onset_eV": null, "reflectance_percent": {"450 nm": 47, "550 nm": 58, "633 nm": 69, "650 nm": 70}, "permittivity_at_633_nm": {"ε1": -9.7, "ε2": 9.2}, "dip_in_reflectance": {"wavelength_nm": 400, "reflectance_percent": 34}, "interband_ε2": {"0.5 eV": 62, "0.75 eV": 78, "1 eV": 37, "1.25 eV": 23, "1.5 eV": 21, "2 eV": 8.5, "3 eV": 4.9, "5 eV": 2.8}, "plasmonic_quality_−ε1/ε2_at_633_nm": 1.1, "colour_CIELAB": {"L*": 81, "a*": 3, "b*": 12, "C*": 13}, "sunlight_absorbed_by_an_opaque_piece_percent": 36, "daylight_through_a_10_nm_film_percent": 45, "width_of_hyperbolic_range_eV": 0.0, "absorption_of_a_small_sphere_in_water_um2_per_um3": {"400 to 700 nm": 35, "700 to 1350 nm": 5.2}, "mean_interband_ε2_from_800_to_2500_nm": 44}, "structure": {"cell": {"a": 4.212, "b": 3.948, "c": 12.134}, "sites": [["Sr", "2a", 0, 0, 0], ["Y", "2b", 0.5, 0, 0.2739], ["Cu", "2a", 0, 0, 0.7152], ["Cu", "2b", 0.5, 0, 0.6026]], "relaxed_in": "r²SCAN", "starting_structure": "a calculated one from the Alexandria database"}, "ground_state": {"method": "r²SCAN", "program": "dft", "energy_above_hull_meV_per_atom": 131, "magnetic_order": "none"}, "notes_on_the_results": {"notes": ["The free electrons' plasma energy is 3.43 eV (3.7 along a, 3.4 along b and 3.2 along c). The plasmon is given for light polarised along a, where the crystal conducts best. That polarisation's ε₁ first rises through zero at 0.44 eV, but with an ε₂ of 79 that is too damped to count as a plasmon. The lowest zero that is sharp, or has little loss, is the plasmon at 6.10 eV. By axis, the lowest plasmons are: 6.10 eV (a zero at 0.44 eV is too damped) along a, none under 8 eV (a zero at 2.99 eV is too damped) along b and none under 8 eV (a zero at 0.36 eV is too damped) along c.", "Up to 8 eV, the mean ε₂ of the transitions between bands has local peaks of 78 at 0.7 eV, 7.4 at 3.4 eV and 3.2 at 6.8 eV. For light polarised along a, the ε₂ of the transitions between bands is already over 1 at 0.3 eV, the lowest energy that is looked at, so no onset is given. A clear window, in which it stays under 1 just above the plasmon, is looked for only where the plasmon lies under 5 eV.", "At 633 nm, depending on the polarisation, it reflects 71% along a, 64% along b and 71% along c, a contrast of 8 points by the unrounded values.", "Between 0.5 and 5 eV, a small sphere of it in water absorbs with its most prominent peak at 4.76 eV, where its cross-section for each volume is 130 μm² per μm³ and ε is −2.3 + 2.4i for the polarisation that absorbs most. The sphere's plasmon needs ε₁ near −3.5 and a small ε₂.", "From 5.43 eV to 6.91 eV, ε₁ is negative for one polarisation and positive for another, and that is the widest of several such stretches. But to count as hyperbolic it has to be larger in size than ε₂ in both, and no such range is 0.05 eV wide. Within that stretch it comes nearest at 6.56 eV, where ε is 0.71 + 2.5i along a, −1.1 + 2.6i along b and 0.60 + 3.0i along c."]}, "run_times": {"this_property": ["r²SCAN single point with independent-particle optics (4 atoms, 576 k-points, 69 bands, k·p interpolation between the k-points): 3.3 min on 4 vCPUs (Intel Xeon)."]}}